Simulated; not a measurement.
{"formula": "K3Nd3PaS8", "space_group": "R-3m", "property": "effective masses", "method": {"name": "r²SCAN+rVV10 without spin–orbit coupling or phonons, as the bare bands' conductivity masses, averaged over each edge's carriers at 300 K", "program": "Our DFT code and BoltzTraP2 26.3.1", "known_error": "We have no test on magnets or on bands as narrow as its holes', whose masses depend strongly on the functional, and whose real carriers often hop as small polarons."}, "notes": ["A carrier's mass is the harmonic mean over directions.", "The distance to the next band is the least at one k-point, among the states within 0.1 eV of the edge.", "A density-of-states mass is that of one band with both spins which would hold as many carriers.", "Real 4f levels, which are left out, can lie within the gap, and then take the place of a band edge.", "The moments are held in their order, which a real crystal may have lost at 300 K. Another order, even of nearly the same energy, can halve or double a heavy mass.", "Values are capped at 50 mₑ. A heavier mass is only rough, and the interpolation's noise can make it far too light.", "In reality an actinide's 5f bands are much changed by spin–orbit coupling and by correlation, which are left out, so the figures for any edge that is made of them are only a rough guide.", "The remaining notes are on the crystal's structure and ground state.", "Few compounds of Pa have been made, so a missing competing phase is likelier than usual.", "Nd is calculated as trivalent, with its 4f electrons held in the core, so their moment and levels are left out. Its PAW file is pslibrary's, regenerated with an added f projector that was set by agreement with VASP.", "A partly filled 5f shell has several states in r²SCAN, and a calculation can end in one that is up to 0.1 eV per atom above the lowest, with another gap and another ranking of the magnetic orders.", "r²SCAN puts the filled 5f levels of protactinium too high and the empty ones too low, so the real gap may be much wider than r²SCAN's.", "The ground state's values with spin–orbit coupling are our DFT code's without it, plus the changes that VASP finds in r²SCAN, since our DFT code can't add it with our PAW files that hold 4f electrons in the core.", "r²SCAN+rVV10 can choose the wrong magnetic order, or give one to a crystal that really has none."], "caution": "Some of these results are doubtful; see the notes after them.", "structure": {"cell": {"a": 8.29, "c": 22.039}, "sites": [["K", "9d", 0.5, 0, 0.5], ["Nd", "9e", 0.5, 0, 0], ["Pa", "3a", 0, 0, 0], ["S", "6c", 0, 0, 0.2635], ["S", "18h", 0.1609, 0.8391, 0.0675]], "relaxed_in": "r²SCAN+rVV10", "starting_structure": "a calculated one from the Alexandria database"}, "values": {"electron_mass_mₑ": 0.84, "electron_masses_by_direction_mₑ": {"in the ab plane": 0.78, "along c": 1.0}, "electron_density_of_states_mass_mₑ": 0.51, "effective_density_of_conduction_states_at_300_K_per_cm3": 9.1e+18, "conduction_bottom_at": "Γ", "distance_to_the_next_conduction_band_of_its_spin_eV": 0.17, "distance_to_the_conduction_bottom_of_the_other_spin_eV": 0.07, "hole_mass_mₑ": 46, "hole_masses_by_direction_mₑ": {"in the ab plane": 32, "along c": "over 50"}, "hole_density_of_states_mass_mₑ": 8.7, "effective_density_of_valence_states_at_300_K_per_cm3": 6.4e+20, "valence_top_at": "Γ", "distance_to_the_next_valence_band_of_its_spin_eV": 2.31, "distance_to_the_valence_top_of_the_other_spin_eV": 2.32}, "ground_state": {"method": "r²SCAN+rVV10", "program": "our DFT code", "energy_above_hull_meV_per_atom": 26, "magnetic_order_without_4f_moments": "ferromagnetic", "kind_of_order_is_decided_in_this_method": false}, "notes_on_the_results": {"notes": ["Holes, whose edge lies at Γ: 32.2 mₑ in the ab plane and 400 along c, with a harmonic mean of 46.4. Their density-of-states mass, that of one band with both spins which would hold as many carriers as all their valleys do, is 8.71 mₑ. At the edge's own wavevector, the next band of its spin lies 2.35 eV lower. Among the states within 0.1 eV of the edge, that vertical distance falls to about 2.31 eV. The other spin's edge lies about 2.32 eV lower.", "The gap of these bands, 0.38 eV, is well under HSE06's, 1.66, so their edges may be other states than the real ones, or have other shapes.", "The remaining notes are on the crystal's structure and ground state.", "The ground state's moments on protactinium are the spins alone, without the orbital moments that spin–orbit coupling brings. The real moments on protactinium, and their order, may be quite different, or they may vanish.", "The magnetic order is undecided, since the lowest states are too close to rank with confidence. The spins lie 8.3 Å or more apart and hardly couple, so they would be paramagnetic at all but the lowest temperatures.", "The gap depends on the order: in r²SCAN+rVV10 and on the same k-points, another state, with opposed spins and no net moment, has a gap that is 0.06 eV wider.", "The ground state's band edges weren't searched for again with spin–orbit coupling, so its gap with that may be too wide."]}, "run_times": {"this_property": ["Our DFT code, r²SCAN+rVV10 single point with band energies, 5 runs (15 atoms, 128 k-points, spin-polarised): from 16 s (bands at 19 k-points) to 92 s (bands at 320 k-points) on 16 vCPUs (Intel Xeon), summing to 3.4 min.", "BoltzTraP2, band interpolation and Boltzmann transport (15 atoms, 7 bands, 112 irreducible k-points): 4 s on 4 vCPUs (AMD EPYC).", "Together these used 55 vCPU-minutes."]}}